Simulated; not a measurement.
{"material": "amorphous SiO₂/largely crystalline HfO₂ with an oxide layer of 50% Lu and 50% Ti", "family": "dipole layers between amorphous silica and largely crystalline hafnia", "design": {"dopant": "Lu", "codopant": "Ti", "share": 50}, "added_cations_1e14_per_cm2": {"Lu": 3.63, "Ti": 3.63}, "method": "Learned potentials made this structure. NEP89 quenched the two films, and PET-MAD relaxed them, and then, with every mass set to 25 u, melted the middle of the stack at 5000 K, held it at 3200 K for 4.5 ps, cooled it to 1400 K in 9 ps and then to 100 K, and relaxed it. r²SCAN at 500 eV (PAW, Γ point, dipole correction) then relaxed it for up to 12 steps, towards 0.12 eV/Å. Atoms tagged 0 stayed where the potentials put them, and those tagged 2 moved as one body. The undoped stacks' and crystalline oxides' values were calculated beforehand in the DFT code, with the same PAW files. A threshold shift is the vacuum step of a blank, which is the same stack with a layer of HfO₂, less this stack's.", "check_against_measurements": "This method missed its check: for six elements, differences between mean shifts were 0.32 V off, where 0.25 was allowed and predicting no change gives 0.44. That supports a large change's direction, and not its size. The other quantities are unchecked. No measured shift was compared for Lu. Measured with Ti alone, in other stacks: about +0.25 V for 1 nm of its oxide (Maeng et al., Applied Physics Letters 96, 082905, 2010).", "limits": "There is no silicon channel, gate metal or fixed charge, and the layer was put at the interface by hand. The potentials have no explicit long-range electrostatics. PET-MAD's energies favour large dipoles more than r²SCAN's do, so it probably exaggerates differences between layers. The slab's free faces can set its gap. The melt's height is fixed by an assumed volume for each oxide, which the added thickness mostly repeats.", "note": "This is one small glass. Its step scatters from glass to glass by 0.6 to 1.2 V, depending on the layer, so only the mean of many is a prediction. A state's shares are as the DFT code divides it among the atoms, and another division would give other shares.", "zero_of_the_shifts": "The blank only adds HfO₂ to HfO₂, which should shift nothing, yet its vacuum step lies 0.26 ± 0.05 V from that of the stack with no layer, for an unknown cause. So the zero of these shifts is unsure by about that much, and those from the blank were mostly more negative than the measured ones. This layer's mean shift is negative from the blank and positive from the stack with no layer, so the calculation doesn't show which way it moves a threshold.", "threshold_shift_of_all_cells_V": {"mean": -0.128, "standard_error": 0.069, "cells": 127, "mean_from_the_stack_with_no_layer": 0.135}, "r2SCAN": {"vacuum_step_hafnia_less_silica_eV": -0.682, "slab_gap_eV": 3.262, "highest_filled_state_shares": {"O": 0.9, "Si": 0.0, "Hf": 0.05, "Lu": 0.05, "Ti": 0.0}, "lowest_empty_state_shares": {"O": 0.18, "Si": 0.02, "Hf": 0.01, "Lu": 0.01, "Ti": 0.79}, "threshold_shift_V": -0.234, "largest_force_left_eV_per_angstrom": 0.056, "dopants": {"Lu": {"effective_coordination_number": 4.84, "oxygen_bond_angstrom": 2.177, "share_of_its_oxygens_on_Si": 0.47, "share_of_its_oxygens_on_Hf": 0.32}, "Ti": {"effective_coordination_number": 4.15, "oxygen_bond_angstrom": 1.869, "share_of_its_oxygens_on_Si": 0.44, "share_of_its_oxygens_on_Hf": 0.31}}, "Si_O_Si_bridges": 41, "oxygens_on_one_Si": 13, "O_O_bonds": 0}, "structure_from_the_learned_potentials": {"cell_angstrom": [10.5, 10.5, 30.0], "elements": "O O O O O O O O O O Si O O Si O Si O Si Si Si O O Si O Si Si O O O O O O O O O Si Si Si Si O O O O Si Si Si Si O O O O O O Si O Si Si Si O Si Si O O O Si O O O O O O O O O Hf O O Hf O O O O Hf Hf O Hf Hf O O O O O O O Hf Hf Hf O O O Hf O O O O Hf O O O O O Hf Hf O O O O Hf O O O Hf Hf O O Hf Hf O O O Hf O Hf O O Hf Hf O Hf O Hf O O O O Lu O Ti O O Ti O Lu O O O O O O O Ti O O Ti Lu Lu", "tags": "1111110101100110011011001100011111101000000011001010110101000101010000002122121222221111211211111221122111122212122222112121221122222111112122111111111111111111111111", "positions_angstrom": [[3.181, 6.115, 13.098], [4.715, 8.847, 16.246], [8.762, 9.67, 11.018], [0.391, 1.824, 11.686], [10.09, 4.117, 10.804], [1.684, 4.842, 14.659], [4.453, 9.65, 7.224], [9.912, 0.772, 14.151], [8.537, 1.467, 6.775], [8.858, 6.439, 11.537], [4.783, 6.108, 12.791], [7.376, 3.233, 5.462], [0.946, 4.693, 7.464], [5.926, 3.444, 14.066], [6.048, 0.39, 11.189], [6.876, 3.673, 9.385], [5.668, 2.308, 6.987], [6.841, 1.036, 12.481], [0.914, 3.195, 10.926], [7.638, 4.477, 6.503], [7.53, 4.634, 10.468], [7.016, 2.107, 9.722], [7.037, 1.801, 6.247], [3.736, 7.984, 9.283], [9.007, 4.175, 14.678], [9.646, 10.007, 9.824], [4.227, 7.091, 6.876], [0.634, 2.072, 7.055], [2.06, 8.692, 7.357], [9.334, 8.071, 13.431], [5.742, 7.257, 13.514], [4.713, 6.244, 11.178], [7.059, 10.28, 13.492], [1.947, 3.954, 11.946], [0.698, 6.149, 12.515], [10.15, 5.696, 7.488], [9.73, 6.607, 12.933], [1.544, 3.213, 7.793], [5.978, 0.838, 9.634], [6.539, 0.26, 5.87], [0.088, 8.867, 9.189], [5.784, 6.479, 8.852], [7.687, 3.846, 8.001], [4.573, 2.698, 8.113], [3.35, 9.154, 17.114], [5.082, 7.326, 10.048], [0.469, 8.68, 7.607], [9.09, 5.178, 6.362], [6.127, 8.324, 10.687], [5.279, 3.87, 9.028], [5.875, 2.134, 13.12], [10.352, 9.984, 6.832], [5.419, 4.676, 13.146], [9.771, 1.844, 12.938], [9.738, 0.863, 8.962], [1.874, 5.163, 13.063], [5.798, 6.813, 7.245], [9.027, 5.246, 10.428], [4.536, 1.378, 9.069], [9.944, 0.983, 7.362], [3.575, 8.362, 7.694], [9.148, 5.754, 14.204], [6.461, 5.6, 6.416], [5.043, 3.251, 15.364], [6.073, 9.755, 7.087], [8.308, 1.689, 12.227], [9.519, 5.755, 8.981], [6.605, 8.215, 6.935], [3.15, 3.108, 7.452], [6.627, 10.364, 8.502], [1.504, 2.949, 9.381], [10.481, 7.232, 7.09], [4.599, 1.323, 22.721], [0.99, 5.476, 19.022], [1.097, 8.044, 24.11], [1.094, 9.298, 22.527], [9.811, 10.434, 20.911], [6.346, 5.46, 23.01], [9.868, 6.773, 17.041], [1.099, 6.573, 22.722], [6.345, 4.085, 24.48], [8.093, 9.3, 22.527], [9.846, 5.461, 23.01], [4.599, 2.793, 24.112], [9.864, 9.457, 16.046], [1.11, 3.926, 20.4], [9.849, 1.213, 19.024], [9.797, 5.166, 20.874], [8.096, 6.576, 22.72], [9.86, 3.353, 13.546], [2.85, 2.635, 20.727], [1.1, 4.047, 22.53], [6.329, 7.893, 20.758], [6.168, 10.362, 20.419], [2.93, 6.287, 19.012], [1.054, 9.19, 20.487], [2.809, 1.241, 19.253], [2.848, 1.645, 24.538], [2.846, 4.086, 24.488], [2.594, 7.678, 17.358], [8.131, 3.733, 20.405], [9.842, 1.646, 24.537], [2.848, 6.896, 24.538], [6.32, 5.153, 20.883], [6.404, 2.615, 20.574], [6.369, 6.431, 19.24], [1.385, 2.678, 18.662], [6.346, 9.336, 24.485], [8.097, 1.328, 22.712], [4.597, 6.575, 22.719], [2.934, 10.433, 20.892], [9.844, 0.21, 23.011], [4.673, 3.626, 20.451], [6.345, 6.894, 24.537], [9.846, 6.896, 24.536], [4.603, 9.299, 22.525], [4.594, 4.048, 22.529], [2.846, 0.21, 23.01], [2.577, 7.889, 20.281], [9.971, 2.658, 20.492], [1.096, 1.323, 22.727], [4.563, 8.968, 20.353], [4.598, 8.044, 24.11], [1.097, 0.025, 19.01], [2.847, 9.337, 24.479], [8.097, 2.794, 24.106], [6.555, 1.211, 18.768], [4.593, 2.134, 18.811], [8.097, 4.052, 22.524], [6.351, 1.643, 24.535], [8.096, 8.045, 24.111], [9.845, 4.088, 24.481], [6.349, 0.208, 23.009], [2.888, 5.185, 20.813], [8.286, 10.394, 18.883], [9.598, 6.366, 18.957], [8.074, 9.05, 20.345], [8.02, 5.096, 18.923], [1.097, 2.796, 24.114], [3.85, 9.932, 18.514], [2.848, 5.458, 23.015], [9.842, 9.338, 24.482], [10.009, 7.946, 20.209], [6.184, 6.31, 16.985], [8.158, 2.428, 18.77], [1.019, 3.473, 16.571], [1.642, 1.966, 15.301], [9.756, 7.758, 15.548], [7.94, 7.655, 18.872], [7.463, 3.735, 14.528], [5.828, 7.535, 15.643], [9.596, 4.032, 16.13], [7.964, 10.406, 15.527], [10.264, 1.389, 17.011], [4.65, 7.472, 18.977], [1.035, 7.478, 15.05], [2.273, 10.111, 16.394], [7.504, 8.285, 15.478], [2.604, 5.081, 17.097], [6.686, 0.769, 16.891], [2.362, 6.403, 15.718], [4.653, 4.937, 18.877], [4.154, 6.364, 15.433], [0.741, 0.535, 15.719], [7.345, 8.469, 12.364], [4.736, 4.712, 16.723]]}, "structure_after_r2SCAN": {"cell_angstrom": [10.5, 10.5, 30.0], "elements": "O O O O O O O O O O Si O O Si O Si O Si Si Si O O Si O Si Si O O O O O O O O O Si Si Si Si O O O O Si Si Si Si O O O O O O Si O Si Si Si O Si Si O O O Si O O O O O O O O O Hf O O Hf O O O O Hf Hf O Hf Hf O O O O O O O Hf Hf Hf O O O Hf O O O O Hf O O O O O Hf Hf O O O O Hf O O O Hf Hf O O Hf Hf O O O Hf O Hf O O Hf Hf O Hf O Hf O O O O Lu O Ti O O Ti O Lu O O O O O O O Ti O O Ti Lu Lu", "tags": "1111110101100110011011001100011111101000000011001010110101000101010000002122121222221111211211111221122111122212122222112121221122222111112122111111111111111111111111", "positions_angstrom": [[3.139, 6.113, 13.02], [4.706, 8.863, 16.094], [8.759, 9.68, 11.013], [0.361, 1.794, 11.634], [10.063, 4.087, 10.783], [1.631, 4.832, 14.567], [4.453, 9.65, 7.224], [9.865, 0.717, 14.029], [8.537, 1.467, 6.775], [8.845, 6.46, 11.47], [4.744, 6.117, 12.735], [7.376, 3.233, 5.462], [0.946, 4.693, 7.464], [5.879, 3.438, 13.969], [6.032, 0.352, 11.165], [6.876, 3.673, 9.385], [5.668, 2.308, 6.987], [6.808, 1.053, 12.43], [0.891, 3.173, 10.903], [7.638, 4.477, 6.503], [7.519, 4.63, 10.471], [7.011, 2.106, 9.72], [7.037, 1.801, 6.247], [3.736, 7.984, 9.283], [8.947, 4.172, 14.596], [9.657, 10.012, 9.832], [4.227, 7.091, 6.876], [0.634, 2.072, 7.055], [2.06, 8.692, 7.357], [9.355, 8.076, 13.352], [5.699, 7.279, 13.43], [4.672, 6.24, 11.13], [7.027, 10.331, 13.47], [1.94, 3.92, 11.905], [0.671, 6.118, 12.416], [10.15, 5.696, 7.488], [9.72, 6.604, 12.854], [1.544, 3.213, 7.793], [5.978, 0.838, 9.634], [6.539, 0.26, 5.87], [0.088, 8.867, 9.189], [5.784, 6.479, 8.852], [7.687, 3.846, 8.001], [4.573, 2.698, 8.113], [3.33, 9.167, 16.936], [5.081, 7.332, 10.036], [0.469, 8.68, 7.607], [9.09, 5.178, 6.362], [6.135, 8.314, 10.678], [5.279, 3.87, 9.028], [5.816, 2.176, 12.97], [10.352, 9.984, 6.832], [5.414, 4.707, 13.086], [9.727, 1.828, 12.861], [9.738, 0.863, 8.962], [1.844, 5.15, 12.984], [5.798, 6.813, 7.245], [9.017, 5.233, 10.411], [4.536, 1.378, 9.069], [9.944, 0.983, 7.362], [3.575, 8.362, 7.694], [9.087, 5.738, 14.086], [6.461, 5.6, 6.416], [4.962, 3.224, 15.238], [6.073, 9.755, 7.087], [8.267, 1.704, 12.151], [9.519, 5.755, 8.981], [6.605, 8.215, 6.935], [3.15, 3.108, 7.452], [6.627, 10.364, 8.502], [1.504, 2.949, 9.381], [10.481, 7.232, 7.09], [4.528, 1.286, 22.511], [0.938, 5.472, 18.85], [1.026, 8.008, 23.9], [1.023, 9.261, 22.317], [9.734, 10.418, 20.69], [6.275, 5.423, 22.8], [9.891, 6.773, 16.89], [1.028, 6.536, 22.512], [6.274, 4.048, 24.27], [8.022, 9.263, 22.317], [9.775, 5.425, 22.8], [4.528, 2.756, 23.902], [9.864, 9.452, 15.971], [1.055, 3.903, 20.194], [9.772, 1.186, 18.827], [9.724, 5.141, 20.668], [8.025, 6.539, 22.51], [9.816, 3.322, 13.498], [2.784, 2.608, 20.544], [1.029, 4.01, 22.32], [6.28, 7.873, 20.565], [6.108, 10.337, 20.228], [2.877, 6.271, 18.84], [0.995, 9.184, 20.279], [2.749, 1.238, 19.058], [2.777, 1.608, 24.328], [2.775, 4.049, 24.278], [2.556, 7.703, 17.182], [8.072, 3.71, 20.2], [9.771, 1.61, 24.327], [2.778, 6.86, 24.328], [6.258, 5.121, 20.685], [6.344, 2.589, 20.381], [6.318, 6.417, 19.062], [1.368, 2.692, 18.456], [6.275, 9.3, 24.276], [8.026, 1.291, 22.502], [4.526, 6.538, 22.509], [2.864, 10.415, 20.689], [9.773, 0.174, 22.801], [4.613, 3.598, 20.257], [6.274, 6.857, 24.327], [9.776, 6.859, 24.326], [4.532, 9.262, 22.315], [4.523, 4.011, 22.319], [2.775, 0.174, 22.8], [2.506, 7.881, 20.076], [9.922, 2.638, 20.275], [1.025, 1.286, 22.517], [4.5, 8.943, 20.165], [4.527, 8.007, 23.9], [1.039, 0.027, 18.807], [2.776, 9.3, 24.269], [8.026, 2.758, 23.896], [6.479, 1.199, 18.596], [4.531, 2.126, 18.626], [8.026, 4.015, 22.314], [6.28, 1.606, 24.325], [8.025, 8.008, 23.901], [9.774, 4.051, 24.272], [6.278, 0.171, 22.8], [2.84, 5.158, 20.612], [8.218, 10.364, 18.643], [9.542, 6.341, 18.785], [8.017, 9.032, 20.131], [7.962, 5.076, 18.725], [1.026, 2.759, 23.904], [3.808, 9.926, 18.34], [2.776, 5.421, 22.805], [9.771, 9.301, 24.272], [9.954, 7.938, 20.001], [6.174, 6.308, 16.804], [8.091, 2.402, 18.578], [0.989, 3.481, 16.386], [1.588, 1.969, 15.094], [9.749, 7.785, 15.425], [7.888, 7.632, 18.677], [7.412, 3.7, 14.459], [5.81, 7.547, 15.495], [9.539, 4.054, 16.05], [7.957, 10.422, 15.476], [10.216, 1.399, 16.817], [4.594, 7.45, 18.798], [1.02, 7.494, 14.871], [2.269, 10.127, 16.206], [7.499, 8.295, 15.318], [2.568, 5.098, 16.947], [6.579, 0.811, 16.714], [2.321, 6.444, 15.594], [4.61, 4.924, 18.695], [4.118, 6.391, 15.299], [0.725, 0.532, 15.552], [7.338, 8.496, 12.37], [4.697, 4.734, 16.554]]}, "run_times": ["melt and quench of 2 cells with the learned potential PET-MAD, 64 runs (166 atoms): 2,174 to 5,168 s each on 4 vCPUs (AMD EPYC, Intel Xeon).", "r²SCAN relaxation, 128 runs (166 atoms): 127 to 1,199 s each on 16 vCPUs (AMD EPYC, Intel Xeon).", "HSE06 single point, 3 runs (166 atoms): 508 to 997 s each on 16 vCPUs (AMD EPYC, Intel Xeon)."]}